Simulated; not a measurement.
{"formula": "LiCl", "space_group": "Fm-3m", "property": "sound speeds, the Debye temperature, and rough estimates of the thermal conductivity", "method": {"name": "Christoffel's equation for sound, starting from the crystal as relaxed in r²SCAN", "program": "VASP 6.6.1", "run_in": "r²SCAN", "by_quantity": ["Debye temperature, longitudinal speed of sound, transverse speed of sound: r²SCAN, from the elastic constants"], "in_general": "The elastic constants, from strained cells in the ground state's own method, give the speeds and the Debye temperature. Cahill's model gives the conductivity of a glass, and Slack's formula a rough one for the crystal, with no scattering calculated and the anharmonicity guessed from Poisson's ratio. In our test on 51 measured crystals, with r²SCAN's elastic constants, Slack's was typically off by a factor of 2.6, either way. The ground state's own program gives the stresses. Our own scripts fit the elastic constants to them, and apply the published formulas."}, "structure": {"cell": {"a": 5.118}, "sites": [["Li", "4a", 0, 0, 0], ["Cl", "4b", 0.5, 0.5, 0.5]], "relaxed_in": "r²SCAN", "starting_structure": "a measured one from the Crystallography Open Database"}, "values": {"longitudinal_sound_speed_of_a_polycrystal_in_km/s": 5.7, "shear_sound_speed_of_a_polycrystal_in_km/s": 3.39, "Debye_mean_of_the_sound_speeds_in_km/s": 3.75, "highest_sound_speed_in_any_direction_in_km/s": 5.85, "lowest_sound_speed_in_any_direction_in_km/s": 3.13, "acoustic_impedance_of_a_polycrystal_in_MRayl": 12.0, "Debye_temperature_from_the_elastic_constants_in_K": 436, "least_lattice_thermal_conductivity_at_300_K_by_Cahill's_model_in_W/(m_K)": 0.94, "lattice_thermal_conductivity_at_300_K_by_Slack's_formula_in_W/(m_K)": 16.0}, "notes_on_the_results": {"notes": ["Sound, from the elastic constants by VASP's r²SCAN: in a polycrystal 5.70 km/s lengthwise and 3.39 in shear, from a bulk modulus of 35.9 GPa, a shear modulus of 24.2 GPa and a density of 2.10 g/cm³. Its acoustic impedance is 12.0 MRayl.", "The three waves' speeds in km/s are 5.49, 3.58 and 3.58 along a. Over all directions they range from 3.13 to 5.85.", "Debye temperature: 436 K, from a mean speed of 3.75 km/s, which is over the single crystal's directions and weights the slowest waves most.", "Cahill's model gives 0.94 W/(m K) at 300 K for the conductivity that its lattice would have as a glass, which is roughly the least that it could have.", "Slack's formula gives 16 W/(m K) at 300 K, for 2 atoms in the primitive cell and a Grüneisen parameter of 1.39, which is only guessed from Poisson's ratio, 0.23. No scattering of phonons was calculated."]}, "run_times": {"this_calculation": ["The learned potential PET-OMat, finite-difference Hessian to precondition DFT's relaxation, 2 runs (2 atoms): 1 s each on 4 vCPUs (AMD EPYC).", "VASP, r²SCAN relaxation in a fixed cell for the elastic constants, 2 runs (2 atoms, 8×8×8 k-mesh, 1 step): 22 to 25 s each on 4 vCPUs (AMD EPYC).", "Together these used 3.3 vCPU-minutes."]}}